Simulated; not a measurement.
{"property": "formation energy and charge levels of a defect in a 2D semiconductor or insulator", "host": "monolayer h-BN (honeycomb)", "formula": "BN", "defect": "F on a site of N", "symbol": "F_N", "series": ["Atoms on a site of N, in monolayer h-BN, with what is put in changing", "Monolayers with F on the site of an anion, with the host changing"], "method": "Plane-wave PAW DFT in our DFT code, on a free-standing monolayer that repeats only in its plane, with no symmetry and no vibrations. r²SCAN+rVV10 made 60 rough relaxations in a cell of 50 sites at one k-point, from different sites, remade bonds, random moves and net spins, and from the lowest neutral shapes among 120 relaxations in the learned potential PET-MAD and in another. r²SCAN+rVV10 relaxed the lowest few at each charge in the main cell of 162 sites at Γ, and HSE06, which has no dispersion here, relaxed the lowest few of those, and each charge's shape at the next. r²SCAN+rVV10 also tried HSE06's lowest. rev-vdW-DF2 relaxed only r²SCAN+rVV10's lowest, or failing that HSE06's. Each of these three functionals has its own lattice, which is held. Forces were brought under 0.025 eV/Å. The charges from −2 to +2 were tried. The screened hybrid is a single point on HSE06's structure. It is r²SCAN with a share of exact exchange that follows the sheet's calculated screening, from 18% at short range to 100% at long range. Spin–orbit coupling is only in the values that name it, which are single points with any moment along the normal. Each listed charge's lowest state in the main cell was tested by our DFT code's search for lower electronic states. A charged cell is corrected to a lone defect by our own form of the dielectric-slab correction (after Komsa and others, Phys. Rev. X 4, 031044), with r²SCAN+rVV10's static polarisabilities and the far atoms' potentials.", "lab_check_and_known_error": "This kind missed its lab check for levels, sites and ionisation energies, and passed it for the type of doping. The levels were measured by tunnelling in Mo and W dichalcogenides on substrates, while these sheets are free, and are themselves uncertain by 0.1 to 0.35 eV. With spin–orbit shifts added, HSE06's one-electron levels missed 21 measured depths by 0.30 eV on average (14% of the gap, against a mark of 10%), mostly by being shallower, and ordered 87% of clearly different pairs rightly. Its charge transition levels missed 12 by 0.29 eV (15%), the screened hybrid's by 0.27 (14%), and both ordered only 55% rightly. HSE06 had the measured type of doping in 24 of 26 cases, and the site, shape or spin in 10 of 14, some of them measured on thicker crystals, and two hosts' ionisation energies missed by 3% on average. Before doubtful measurements were set aside those were 25 of 29, 10 of 15 and, for three hosts, 6%. No formation energy was checked against a measurement. In r²SCAN+rVV10, and mostly in Mo and W dichalcogenides, a cell about twice as large moved formation energies and levels by 0.02 eV on average (under 1% of the mean energy or gap), though a shallow carrier's can move by 0.2. In that functional VASP repeated 49 formation energies to 0.02 eV on average (0.7% of their mean size), and 99 levels to under 0.01 eV (0.3% of the gap). In 59 cases from across this kind, a search with three times the starts found an HSE06 state that was over 0.1 eV lower (4% of a typical gap) at 10 of 195 charges, by up to 0.85 eV, though at none in a Mo or W dichalcogenide.", "definitions": "A defect counts as named while its guests stay near their sites and no other atom leaves its own by most of a bond. Other defects of the same atoms, such as swaps, weren't searched in full. Charge transition levels are thermodynamic, between the lowest shapes and spins found at each charge, and include the weakly screened energy of charging a sheet in vacuum. Of the band gaps, only the screened hybrid's and G₀W₀'s have that energy too, so a level just beyond another method's edge (a negative depth) can be inside a free sheet's gap. The screened hybrid's depths can be a few tenths of an eV too large, as its gap is mostly wider than G₀W₀'s and lacks spin–orbit coupling. A substrate or a dielectric would narrow the gap, and make donors and acceptors shallower. A carrier spreads over the cell if its mean weight on the outer half of the atoms is over 60% of that on all. A charge that is only such a carrier isn't counted, and a method that doesn't hold a charge has no value for its levels. A defect that is positive at mid-gap acts as a donor, and one that is negative as an acceptor, while a neutral one may still be a deep trap. There two charges are given where a level lies within 0.1 eV, and a neutral defect's spread carrier counts as given up. The screening length is 2π times the in-plane polarisability. One-electron levels are Kohn–Sham eigenvalues above that method's valence band, aligned by the far atoms with no charge correction. They're among the ten bands on either side of the last filled one, less those that spread over the cell. Without spin or spin–orbit coupling each holds two electrons. HSE06's solid reservoirs have r²SCAN+rVV10's cells, which are scaled to its own minimum unless they hold layers, chains or molecules. In a limit that is rich in one of the host's elements, the monolayer sets the other's, and no further compound is considered. A method in which the monolayer is unstable against its elements has no such limits. Heights count from the bent sheet, and nearest atoms are in Å from the defect's middle, with z along the normal. Moments are Hirshfeld's. A small v is a vacancy.", "notes": ["The bottom of this sheet's conduction band is a weakly bound state near the vacuum level, so depths from it are less sure.", "F_N(-1) bends or strains the whole cell, so its energy depends on the cell's size.", "At the charge -2, HSE06 didn't hold a further electron at the defect.", "In the screened hybrid the charge +1 is stable over less than 0.15 eV, which is within the method's error."], "host_values": {"lattice_constants_Å": {"HSE06": [2.495], "r²SCAN+rVV10": [2.499], "rev-vdW-DF2": [2.509]}, "bonds_in_HSE06_Å": {"B–N": [1.44]}, "band_gap_eV": {"HSE06": 5.67, "screened hybrid": 7.72, "r²SCAN+rVV10": 5.21, "rev-vdW-DF2": 4.36, "r²SCAN+rVV10 with spin–orbit coupling": 5.21, "G₀W₀ from r²SCAN, on HSE06's structure": 7.34}, "valence_band_from_the_vacuum_eV": {"HSE06": -6.57, "screened hybrid": -7.85, "r²SCAN+rVV10": -6.04, "rev-vdW-DF2": -5.97, "r²SCAN+rVV10 with spin–orbit coupling": -6.04}, "static_screening_length_in_r²SCAN+rVV10_Å": 8.6, "formation_energy_eV_per_formula_unit": {"HSE06": -2.67, "r²SCAN+rVV10": -2.69, "rev-vdW-DF2": -2.55}}, "formation_energy_when_neutral_eV": {"caution": "Some of these results are doubtful; see the notes after them.", "from F₂ gas and N₂ gas": {"HSE06": 2.18, "r²SCAN+rVV10": 2.13, "rev-vdW-DF2": 2.07}, "on the two limits": "They are lower bounds, since a guest's own compounds with the host's elements may form first, which can raise them by several eV.", "B-rich, with F from F₂ gas": {"HSE06": -0.49, "r²SCAN+rVV10": -0.56, "rev-vdW-DF2": -0.48}, "N-rich, with F from F₂ gas": {"HSE06": 2.18, "r²SCAN+rVV10": 2.13, "rev-vdW-DF2": 2.07}, "notes_on_the_results": {"caution": ["The defect bends or strains the whole cell, so its energies depend on the cell's size, and a substrate would change them."]}}, "charge_with_the_Fermi_level_at_mid_gap": {"HSE06": "0", "screened hybrid": "0", "r²SCAN+rVV10": "0", "rev-vdW-DF2": "0"}, "charges_stable_within_the_gap": {"HSE06": [0, -1], "screened hybrid": [2, 1, 0, -1]}, "charge_transition_levels": [{"transition": "(+2/+1)", "from_the_vacuum_eV": {"HSE06": -6.61, "screened hybrid": -6.67, "r²SCAN+rVV10": -6.64, "rev-vdW-DF2": -6.72, "r²SCAN+rVV10 with spin–orbit coupling": -6.64}, "above_the_valence_band_eV": {"HSE06": -0.05, "screened hybrid": 1.18, "r²SCAN+rVV10": -0.6, "rev-vdW-DF2": -0.75, "r²SCAN+rVV10 with spin–orbit coupling": -0.6}, "below_the_conduction_band_eV": {"HSE06": 5.71, "screened hybrid": 6.54, "r²SCAN+rVV10": 5.81, "rev-vdW-DF2": 5.11, "r²SCAN+rVV10 with spin–orbit coupling": 5.81}}, {"transition": "(+1/0)", "from_the_vacuum_eV": {"HSE06": -6.6, "screened hybrid": -6.54, "r²SCAN+rVV10": -6.41, "rev-vdW-DF2": -6.64, "r²SCAN+rVV10 with spin–orbit coupling": -6.41}, "above_the_valence_band_eV": {"HSE06": -0.03, "screened hybrid": 1.31, "r²SCAN+rVV10": -0.37, "rev-vdW-DF2": -0.67, "r²SCAN+rVV10 with spin–orbit coupling": -0.37}, "below_the_conduction_band_eV": {"HSE06": 5.7, "screened hybrid": 6.41, "r²SCAN+rVV10": 5.57, "rev-vdW-DF2": 5.03, "r²SCAN+rVV10 with spin–orbit coupling": 5.57}}, {"transition": "(0/-1)", "from_the_vacuum_eV": {"HSE06": -1.1, "screened hybrid": -1.11, "r²SCAN+rVV10": -1.2, "rev-vdW-DF2": -1.47, "r²SCAN+rVV10 with spin–orbit coupling": -1.21}, "above_the_valence_band_eV": {"HSE06": 5.47, "screened hybrid": 6.73, "r²SCAN+rVV10": 4.84, "rev-vdW-DF2": 4.5, "r²SCAN+rVV10 with spin–orbit coupling": 4.84}, "below_the_conduction_band_eV": {"HSE06": 0.2, "screened hybrid": 0.99, "r²SCAN+rVV10": 0.37, "rev-vdW-DF2": -0.14, "r²SCAN+rVV10 with spin–orbit coupling": 0.37}}], "agreement_of_the_methods": "HSE06, r²SCAN+rVV10 and rev-vdW-DF2 agree on the sign of the formation energy from the elements, and span 0.11 eV, or 5% of the largest. HSE06, screened hybrid, r²SCAN+rVV10 and rev-vdW-DF2 agree on its charge at mid-gap. From the vacuum, the 4 functionals' (+2/+1) levels span 0.11 eV, or 2% of HSE06's gap. From the vacuum, the 4 functionals' (+1/0) levels span 0.23 eV, or 4% of HSE06's gap. From the vacuum, the 4 functionals' (0/-1) levels span 0.37 eV, or 7% of HSE06's gap.", "states": [{"charge": 2, "method": "HSE06", "net_spin_μB": 0, "structure": "One F lies on a site of N, with 3 B at 1.67 Å.", "Bader_charges_e": ["F -0.86"], "one_electron_levels_in_the_gap_eV": {"HSE06": ["3.63: empty, 58% on B, 21% on F, 21% on N", "3.71: empty, 73% on B, 21% on N, 6% on F", "4.56 (×2): empty, 71% on B, 26% on N", "5.29 (×2): empty, 72% on B, 27% on N", "5.41: empty, 75% on B, 25% on N", "5.53: empty, 54% on B, 42% on N"], "r²SCAN+rVV10 with spin–orbit coupling": ["2.93 (×2): empty", "2.99 (×2): empty", "3.80 (×4): empty", "4.54 (×4): empty", "4.66 (×2): empty", "4.97 (×2): empty", "5.03 (×4): empty"]}, "charge_correction_eV": 3.56, "nearest_atoms": ["F 0.00 0.00 -0.07", "B 0.00 -1.67 -0.07", "B -1.45 0.83 -0.07", "B 1.45 0.83 -0.06", "N -1.25 2.18 -0.06", "N 1.27 -2.17 -0.06", "N 2.51 -0.01 -0.06", "N 1.25 2.18 -0.05", "N -2.51 -0.01 -0.07", "N -1.27 -2.17 -0.07", "B 2.53 -1.46 -0.06", "B 0.00 2.92 -0.05", "B -2.53 -1.46 -0.06"]}, {"charge": 1, "method": "HSE06", "net_spin_μB": 1, "structure": "One F lies 1.35 Å along the normal and 0.53 Å sideways from a site of N, with 1 B at 1.36 Å. From it, that site's other neighbours are 2 B at 2.49 Å. The sheet bends by 0.5 Å across the cell.", "largest_moments_μB": ["B 0.32", "B 0.32", "F 0.07", "N 0.05", "N 0.05"], "Bader_charges_e": ["F -0.87"], "one_electron_levels_in_the_gap_eV": {"HSE06": ["4.19: up, empty, 81% on B, 16% on N", "4.34: up, empty, 77% on B, 20% on N", "5.57: up, empty, 76% on B, 22% on N", "5.61: up, empty, 69% on B, 28% on N", "2.17: down, empty, 76% on B, 17% on N, 8% on F", "4.59: down, empty, 77% on B, 19% on N", "5.61: down, empty, 76% on B, 24% on N", "5.64: down, empty, 72% on B, 26% on N"], "r²SCAN+rVV10 with spin–orbit coupling": ["1.61: empty", "3.25: empty", "3.61: empty", "3.87: empty", "4.83 (×2): empty", "4.89 (×2): empty", "4.98: empty", "5.07 (×2): empty", "5.13 (×2): empty"]}, "charge_correction_eV": 0.87, "nearest_atoms": ["F 0.00 -0.26 -1.68", "B 0.00 -1.37 -0.88", "B -1.33 1.08 -0.06", "B 1.33 1.08 -0.05", "N 1.25 -1.94 -0.51", "N -1.25 -1.94 -0.51", "N 2.44 0.25 -0.16", "N -2.44 0.25 -0.16", "N -1.24 2.45 0.01", "N 1.24 2.45 0.01", "B 2.47 -1.21 -0.32", "B -2.47 -1.21 -0.32", "B 0.00 3.19 0.04"], "next_states_found": [{"higher_by_eV": {"HSE06": 0.1}, "net_spin_μB": 1, "structure": "One F lies 0.80 Å along the normal and 0.24 Å sideways from a site of N, with 2 B at 1.54 Å. From it, that site's other neighbours are 1 B at 2.33 Å. The sheet bends by 0.4 Å across the cell."}]}, {"charge": 0, "method": "HSE06", "net_spin_μB": 0, "structure": "One F lies 1.71 Å along the normal and 0.85 Å sideways from a site of N, with 1 B at 1.34 Å. From it, that site's other neighbours are 2 B at 2.81 Å. Around a taken site of N, B–B has closed from 2.50 to 2.07 Å. The sheet bends by 0.6 Å across the cell.", "Bader_charges_e": ["F -0.87"], "one_electron_levels_in_the_gap_eV": {"HSE06": ["5.00: empty, 78% on B, 19% on N"], "r²SCAN+rVV10 with spin–orbit coupling": ["4.21 (×2): empty"]}, "nearest_atoms": ["F 0.00 -0.43 2.11", "B -1.04 1.18 0.06", "B 1.04 1.18 0.06", "B 0.00 -1.24 1.05", "N 2.32 0.43 0.15", "N -2.32 0.43 0.15", "N 1.24 -1.79 0.57", "N -1.24 -1.79 0.57", "N -1.21 2.61 -0.03", "N 1.21 2.61 -0.03", "B 2.42 -1.02 0.31", "B -2.42 -1.02 0.32", "B 0.00 3.36 -0.06"]}, {"charge": -1, "method": "HSE06", "net_spin_μB": 1, "structure": "One F lies 1.82 Å along the normal and 1.02 Å sideways from a site of N, with 1 B at 1.34 Å. From it, that site's other neighbours are 2 B at 2.96 Å. Of the host's atoms, these have drawn together: B–B from 2.50 to 1.86 Å. The sheet bends by 0.6 Å across the cell.", "largest_moments_μB": ["B 0.30", "B 0.30", "B 0.05"], "Bader_charges_e": ["F -0.88"], "one_electron_levels_in_the_gap_eV": {"HSE06": ["0.04: up, filled, 82% on N, 17% on B", "0.52: up, filled, 84% on N, 15% on B", "4.64: up, filled, 78% on B, 19% on N", "0.10: down, filled, 83% on N, 16% on B", "0.22: down, filled, 63% on B, 36% on N", "0.54: down, filled, 85% on N, 15% on B"], "r²SCAN+rVV10 with spin–orbit coupling": ["0.03 (×2): filled", "0.07: filled", "0.13: filled", "0.29: filled", "0.53 (×2): filled", "4.26: filled"]}, "charge_correction_eV": 0.93, "nearest_atoms": ["F 0.00 -0.51 2.25", "B -0.93 1.24 0.05", "B 0.93 1.24 0.05", "B 0.00 -1.17 1.08", "N 2.30 0.50 0.15", "N -2.31 0.50 0.15", "N 1.24 -1.71 0.58", "N -1.24 -1.71 0.58", "N -1.20 2.70 -0.04", "N 1.20 2.70 -0.04", "B 2.42 -0.92 0.32", "B -2.42 -0.92 0.32", "B 0.00 3.46 -0.07"]}], "run_times": ["r²SCAN+rVV10 single point in our DFT code (50 atoms): 9 s on 4 vCPUs (AMD EPYC).", "r²SCAN+rVV10 rough relaxations of the search, up to eight in turn, in our DFT code, 14 runs (50 atoms): 28 to 2,853 s each on 4 vCPUs (AMD EPYC, Intel Xeon).", "relaxations with a learned potential, and not DFT (50 atoms): 19 s on one shared H100.", "relaxations with the learned potential PET-MAD, and not DFT (50 atoms): 114 s on 16 vCPUs (AMD EPYC).", "r²SCAN+rVV10 single point in our DFT code, 6 runs (162 atoms): 28 to 74 s each on 16 vCPUs (AMD EPYC).", "r²SCAN+rVV10 relaxation in our DFT code, 6 runs (162 atoms): 92 to 1,194 s each on 16 vCPUs (AMD EPYC, Intel Xeon).", "HSE06 single point in our DFT code (162 atoms): 16 s on one H200.", "HSE06 relaxation in our DFT code, 2 runs (162 atoms): 18 to 20 s each on one H100.", "HSE06 relaxation in our DFT code, 10 runs (162 atoms): 13 to 50 s each on one H200.", "HSE06 search for a lower electronic state in our DFT code, 3 runs (162 atoms): 24 to 34 s each on one H200.", "r²SCAN+rVV10 search for a lower electronic state in our DFT code, 4 runs (162 atoms): 71 to 160 s each on 16 vCPUs (AMD EPYC).", "screened hybrid single point in our DFT code (162 atoms): 33 s on one H200.", "screened hybrid single point with a search for a lower electronic state in our DFT code, 4 runs (162 atoms): 34 to 76 s each on one H200.", "rev-vdW-DF2 single point in our DFT code (162 atoms): 27 s on 16 vCPUs (AMD EPYC).", "rev-vdW-DF2 relaxation with a search for a lower electronic state in our DFT code, 4 runs (162 atoms): 91 to 238 s each on 16 vCPUs (AMD EPYC).", "r²SCAN+rVV10 spin–orbit single point in our DFT code (162 atoms): 14 s on one H200.", "r²SCAN+rVV10 spin–orbit single point with a search for a lower electronic state in our DFT code, 4 runs (162 atoms): 11 to 23 s each on one H200.", "HSE06 search for a lower electronic state in our DFT code (162 atoms): 1,017 s on 16 vCPUs (Intel Xeon).", "HSE06 search for a lower electronic state in our DFT code (162 atoms): 33 s on one H100."]}